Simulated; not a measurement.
{"formula": "Ba3InRuIrO9", "space_group": "P6_3mc", "property": "electric field gradients and quadrupole couplings", "method": {"name": "r²SCAN", "program": "dft", "known_error": "These runs use the DFT code's usual PAW data, as the ground state did."}, "notes": ["The gradients are for atoms at rest. Vzz is the tensor's principal value of largest size. A coupling is the size of eQVzz/h, for the isotope's tabulated quadrupole moment Q (Stone, IAEA, INDC(NDS)-0833, 2021). A site's number counts its element's sites in the structure's order.", "Spin–orbit coupling is left out, which can move the gradients at and beside In and Ir. In our tests it moved some heavy elements' by next to nothing, and Bi's in Bi₂Se₃ by over half.", "The gradients are those of the magnetic state, whose order, uneven filling of the orbitals or slight distortion can give a site a gradient or an asymmetry that the structure's symmetry forbids. Where it makes a site's atoms differ, the largest is given. An NQR line leaves out the hyperfine field of that order, which would split it.", "The gradient at Ru depends on how its open d shell is filled, which spin–orbit coupling, left out here, can change. In our tests on four salts of Fe with nearly degenerate d orbitals, the splittings were mostly 1.6 to 3 times too large.", "The remaining notes are on the crystal's structure and ground state.", "The magnetic orders were compared without spin–orbit coupling, which is strong on Ru, and can change which is lowest.", "r²SCAN can choose the wrong magnetic order, or give one to a crystal that really has none."], "caution": "The crystal's structure or ground state is in some doubt; see the notes after the results.", "structure": {"cell": {"a": 5.83, "c": 14.35}, "sites": [["Ba", "2a", 0, 0, 0], ["Ba", "2b", "1/3", "2/3", 0.1581], ["Ba", "2b", "1/3", "2/3", 0.8347], ["In", "2a", 0, 0, 0.2486], ["Ru", "2b", "1/3", "2/3", 0.4106], ["Ir", "2b", "1/3", "2/3", 0.5851], ["O", "6c", 0.1737, 0.8263, 0.3353], ["O", "6c", 0.1735, 0.8265, 0.6658], ["O", "6c", 0.4892, 0.5108, 0.4965]], "relaxed_in": "r²SCAN", "starting_structure": "a calculated one from the Materials Project"}, "values": {"sites": {"Ba1": {"Vzz_1e21_V_per_m2": 2.53, "asymmetry": 0.12, "isotope": "137Ba", "quadrupole_coupling_size_MHz": 14.4, "highest_NQR_line_MHz": 7.23}, "Ba2": {"Vzz_1e21_V_per_m2": 5.36, "asymmetry": 0.0, "isotope": "137Ba", "quadrupole_coupling_size_MHz": 30.6, "highest_NQR_line_MHz": 15.3}, "Ba3": {"Vzz_1e21_V_per_m2": 1.52, "asymmetry": 0.11, "isotope": "137Ba", "quadrupole_coupling_size_MHz": 8.68, "highest_NQR_line_MHz": 4.35}, "In": {"Vzz_1e21_V_per_m2": 0.98, "asymmetry": 0.05, "isotope": "115In", "quadrupole_coupling_size_MHz": 18.3, "highest_NQR_line_MHz": 3.04}, "Ru": {"Vzz_1e21_V_per_m2": 2.54, "asymmetry": 0.13, "isotope": "101Ru", "quadrupole_coupling_size_MHz": 28.2, "highest_NQR_line_MHz": 8.44}, "Ir": {"Vzz_1e21_V_per_m2": 38.7, "asymmetry": 0.07, "Vzz_axis": "along c", "isotope": "191Ir", "quadrupole_coupling_size_MHz": 764, "highest_NQR_line_MHz": 382}, "O1": {"Vzz_1e21_V_per_m2": 8.86, "asymmetry": 0.1, "isotope": "17O", "quadrupole_coupling_size_MHz": 5.48, "highest_NQR_line_MHz": 1.64}, "O2": {"Vzz_1e21_V_per_m2": 11.5, "asymmetry": 0.33, "isotope": "17O", "quadrupole_coupling_size_MHz": 7.1, "highest_NQR_line_MHz": 2.09}, "O3": {"Vzz_1e21_V_per_m2": -8.11, "asymmetry": 0.22, "isotope": "17O", "quadrupole_coupling_size_MHz": 5.02, "highest_NQR_line_MHz": 1.49}}}, "ground_state": {"method": "r²SCAN", "program": "dft", "energy_above_hull_meV_per_atom": 10, "magnetic_order": "antiferromagnetic"}, "notes_on_the_results": {"notes": ["Among the atoms of Ir, Vzz lies along 2 different directions.", "By Löwdin's projections in the DFT code, Ir's d orbitals hold 6.99 electrons, and dxy + dx²−y² − (dxz + dyz)/2 − dz² is +0.53, with z along the axis of Vzz. These counts move charge from anions to cations, so they compare only between sites with like neighbours, and to about 0.03 electron. A positive imbalance makes Vzz more positive, but uneven p orbitals, which aren't counted, often outweigh it.", "The gradient at Ir is less sure than the known error says.", "The remaining notes are on the crystal's structure and ground state.", "The ground state's band edges weren't searched for again with spin–orbit coupling, so its gap with that may be too wide.", "Without a U, the gap in r²SCAN of a compound with moments on an open d shell can be several times too narrow."]}, "run_times": {"this_property": ["r²SCAN single point with electric field gradients (60 atoms, 72 k-points, spin-polarised): 2.1 min on 16 vCPUs (Intel Xeon).", "r²SCAN single point (60 atoms, 72 k-points, spin-polarised): 8.1 min on 16 vCPUs (AMD EPYC).", "Together these used 2.7 vCPU-hours."]}}